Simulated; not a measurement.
{"formula": "Li5CrBr2Cl6", "space_group": "Cmmm", "property": "effective masses", "method": {"name": "r²SCAN+U without spin–orbit coupling or phonons, as the bare bands' conductivity masses, averaged over each edge's carriers at 300 K", "program": "The DFT code and BoltzTraP2 26.3.1"}, "notes": ["A carrier's mass is the harmonic mean over directions.", "The distance to the next band is the least at one k-point, among the states within 0.1 eV of the edge.", "A density-of-states mass is that of one band with both spins which would hold as many carriers.", "The moments are held in their order, which a real crystal may have lost at 300 K. Another order, even of nearly the same energy, can halve or double a heavy mass.", "Values are capped at 50 mₑ. A heavier mass is only rough, and the interpolation's noise can make it far too light.", "These masses can depend strongly on the U, and with the same U two codes differed by a quarter in one of our tests. Real carriers in such a crystal may hop as small polarons, which are left out.", "Coordinates of k are in the reciprocal axes of the conventional cell.", "The remaining notes are on the crystal's structure and ground state.", "In our tests on five chlorides and bromides, the gap in r²SCAN with a U was up to 1.5 eV too narrow.", "r²SCAN+U can choose the wrong magnetic order, or give one to a crystal that really has none."], "caution": "Some of these results are doubtful; see the notes after them.", "values": {"electron_mass_mₑ": 9.8, "electron_masses_by_direction_mₑ": {"along c": 8.8, "along a": 9.0, "along b": 12}, "electron_density_of_states_mass_mₑ": 6.2, "effective_density_of_conduction_states_at_300_K_per_cm3": 3.9e+20, "conduction_bottom_at": "zone-boundary point k = (0, 1, 0)", "distance_to_the_next_conduction_band_of_its_spin_eV": 0.0, "distance_to_the_conduction_bottom_of_the_other_spin_eV": 1.4, "hole_mass_mₑ": 1.9, "hole_masses_by_direction_mₑ": {"along a": 0.73, "along b": 6.3, "along c": "over 50"}, "hole_density_of_states_mass_mₑ": 2.4, "effective_density_of_valence_states_at_300_K_per_cm3": 9.2e+19, "valence_top_at": "zone-boundary point k = (0, 1, 0)", "distance_to_the_next_valence_band_of_its_spin_eV": 0.16, "distance_to_the_valence_top_of_the_other_spin_eV": 0.17}, "structure": {"cell": {"a": 7.479, "b": 10.196, "c": 7.362}, "sites": [["Li", "2a", 0, 0, 0], ["Li", "8m", 0.25, 0.25, 0.2236], ["Cr", "2d", 0, 0, 0.5], ["Br", "4j", 0, 0.2462, 0.5], ["Cl", "4i", 0, 0.249, 0], ["Cl", "8o", 0.2215, 0, 0.2684]], "relaxed_in": "r²SCAN+U (U = 1 eV on Cr)", "starting_structure": "a calculated one, made by putting other elements into a structure from the Materials Project or the Crystallography Open Database and relaxing it with the learned potential PET-OMat"}, "ground_state": {"method": "r²SCAN+U", "program": "dft", "energy_above_hull_meV_per_atom": 12, "magnetic_order": "ferromagnetic", "kind_of_order_is_decided_in_this_method": false}, "notes_on_the_results": {"notes": ["Holes, whose edge lies at the zone-boundary point k = (0, 1, 0): 0.73 mₑ along a, 6.26 along b and 59 along c, with a harmonic mean of 1.94. Their density-of-states mass, that of one band with both spins which would hold as many carriers as all their valleys do, is 2.37 mₑ. At the edge's own wavevector, the next band of its spin lies 0.47 eV lower. Among the states within 0.1 eV of the edge, that vertical distance falls to about 0.16 eV. The other spin's edge lies about 0.17 eV lower.", "The remaining notes are on the crystal's structure and ground state.", "The magnetic order is undecided, since the lowest states are too close to rank with confidence."], "on_the_method": {"known_error": "We have no test on magnets or on bands as narrow as its electrons', whose masses depend strongly on the functional and the U, and whose real carriers often hop as small polarons."}}, "run_times": {"this_property": ["r²SCAN+U single point with band energies, 5 runs (14 atoms, 144 k-points, spin-polarised): from 8 s (bands at 42 k-points) to 78 s (bands at 320 k-points) on 16 vCPUs, summing to 2.9 min.", "BoltzTraP2, band interpolation and Boltzmann transport (14 atoms, 9 bands, 503 irreducible k-points): 5 s on 4 vCPUs (Intel Xeon).", "Together these used 47 vCPU-minutes."]}}